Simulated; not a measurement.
{"step": "CH3C(CH)(CH3)NH2* → CH3C(C)(CH3)NH2* + H*", "face": "Co(0001)", "about": "Part of a network of reactions for the thermal atomic layer deposition of Co on itself. The slab was cut from the crystal at rev-vdW-DF2's lattice (a = 2.478, c = 4.003 Å), and is 6.0 Å thick, with its lowest 50% of atoms held. It's a magnet in rev-vdW-DF2, with up to 1.7 μB on an atom, and the learned potentials that proposed its structures take no spin. In rev-vdW-DF2's tests of this slab with Cl, CO and an adatom, a finer k-mesh than the energies' moved an energy of adsorption by up to 0.02 eV (1.2%), a wider cell (where the site was the same) by 0.01 eV (0.7%), and more held layers by 0.02 eV (0.9%), where the percentages are of those energies' mean size. r²SCAN+rVV10 makes the clean slab a stronger magnet than rev-vdW-DF2 does (1.80 μB an atom against 1.67), and can stand apart on it: counted from CH₄ and H₂, it puts a C atom 0.67 eV higher, against at most 0.13 on the pure metals without spin.", "method": "Plane-wave PAW DFT in our DFT code. rev-vdW-DF2 made the structures and vibrations, from starts that learned potentials proposed, and r²SCAN+rVV10, optB88-vdW and RPBE are single points on those structures. optB88-vdW is close kin to rev-vdW-DF2, so their agreement shows little, and RPBE has no dispersion, so it binds large fragments too weakly. A star marks what is adsorbed. Each fragment is alone in its cell on a clean face, where a film that grows is crowded and rough. Energies are electronic, with no zero-point energy unless they say so. The slab is Co64, with its lowest 32 atoms held, in a cell of 0.85 nm² by 22.5 Å, with a dipole correction. Its k-mesh is 2×2 shifted for structures and 3×3 shifted for energies, which are extrapolated from a Gaussian smearing of 0.2 eV. Each energy had a search for lower electronic states. rev-vdW-DF2's also tested for a magnet, and the other methods have spin only where it found one. Wavenumbers are with the slab held still, so by the reduced mass the stretch of a bond to one of its atoms is too low, by up to about half where that atom is much the lighter. Reactants and products are each at their lowest found, and apart, from runs that aren't among those timed here. Atoms count as bonded within 1.22 times the sum of their covalent radii plus 0.1 Å, and hollows of different stacking aren't told apart.", "search": "The learned potential PET-MAD began 18 scans and 40 guesses with the bonds half made, and refined the lowest, which it also tried at 24 other places. Another learned potential climbed from 32 copies of the lowest tops. DFT tried 2 of the lowest paths, and a lower one may exist. Moves between sites and conformers are taken to be faster than the step. One calculator jumped between all these structures, which is the likely cause of any warning on its trajectory's energy.", "known_errors": ["Against 15 barriers of small molecules on Ru, Rh, Ir and NiAl, derived from measurements (three are those of functionals that match molecular beams, one of them RPBE), the mean absolute error was 0.41 eV (46% of the mean size) in rev-vdW-DF2, 0.50 (55%) in r²SCAN+rVV10, 0.35 (39%) in optB88-vdW and 0.16 (18%) in RPBE. On average rev-vdW-DF2 put the 7 from the gas 0.56 eV (77%) too low, the 5 splittings on the surface 0.29 eV (31%) too low and the 3 recombinations 0.28 eV (22%) too high. In rev-vdW-DF2, 29 differences between them of over 0.2 eV (0.87 on average) were 58% off, and 86% had the right sign. So rev-vdW-DF2 missed our pass mark (0.2 eV and 25%, with differences under 50% off and 85% right in sign). RPBE met it. Trends between faces are barely tested. No measured case had a halogen, a precursor or a large ligand, or was on Mo or a silicide.", "A random 162 steps were searched again on PET-MAD alone, about three times as hard and from another seed. In rev-vdW-DF2 its top was over 0.1 eV lower (about 14% of a typical barrier) in 24, and that much higher in 11. Only 10 of the lower ones were converged saddles that lead to the products, and those were at most 0.5 eV lower.", "As a test of the program alone, VASP made r²SCAN+rVV10 single points on the same structures for 1099 steps of smaller fragments without spin. Its barriers differed from our DFT code's by a mean 0.004 eV (0.6% of their mean size), and by at most 0.03."], "outcome": "The top is a saddle that was converged on DFT's forces, with a negative curvature along its mode. DFT relaxations from its two sides gave the structures before and after it. Those could stop at 0.05 eV/Å, so either may be a shelf and no true minimum.", "top_above_the_reactants_eV": {"rev-vdW-DF2": 0.28, "r²SCAN+rVV10": 0.49, "optB88-vdW": 0.31, "RPBE": 0.38, "range": "0.21 eV, 58% of their mean size (0.21 eV without RPBE)"}, "reaction_energy_eV": {"rev-vdW-DF2": -0.26, "r²SCAN+rVV10": -0.13, "optB88-vdW": -0.23, "RPBE": -0.2, "range": "0.13 eV, 63% of their mean size (0.13 eV without RPBE)", "signs": "agree"}, "rates": {"about": "By transition-state theory, at kT/h over the highest in free energy of the top and the two sides, with no tunnelling, diffusion or count of equivalent paths. Where two fragments meet, a constant is per site, and is to be multiplied by both coverages. The adsorbate's atoms vibrate harmonically on a rigid slab, with imaginary modes and those under 50 cm⁻¹ raised to that, which understates the entropy of what is loosely bound.", "°C": [200, 300, 400], "forward": {"rev-vdW-DF2_zero_point_change_to_the_top_eV": -0.12, "rev-vdW-DF2_prefactor_over_the_top_at_300_°C_per_s": "8.9e+12", "log10_rate_constant_per_s": {"rev-vdW-DF2": [11.1, 11.5, 11.8], "r²SCAN+rVV10": [8.8, 9.6, 10.2], "optB88-vdW": [10.8, 11.2, 11.5], "RPBE": [10.0, 10.6, 11.0], "range": [2.3, 1.9, 1.6], "range_without_RPBE": [2.3, 1.9, 1.6]}}, "backward": {"rev-vdW-DF2_zero_point_change_to_the_top_eV": -0.03, "rev-vdW-DF2_prefactor_over_the_top_at_300_°C_per_s": "1.1e+13", "log10_rate_constant_per_s": {"rev-vdW-DF2": [7.6, 8.6, 9.3], "r²SCAN+rVV10": [6.7, 7.8, 8.7], "optB88-vdW": [7.6, 8.6, 9.3], "RPBE": [7.2, 8.3, 9.0], "range": [0.9, 0.8, 0.6], "range_without_RPBE": [0.9, 0.8, 0.6]}}}, "in_rev-vdW-DF2": {"apart": {"CH3C(CH)(CH3)NH2*": "C to 3 Co; H to 1 Co; N to 1 Co", "CH3C(C)(CH3)NH2*": "C to 3 Co; N to 1 Co", "H*": "H to 3 Co"}, "along_the_path": {"before": {"eV_against_the_top_on_the_structures_mesh": -0.28, "parting_C1–H2_Å": 1.16, "bonded": "C to 3 Co; H to 1 Co; N to 1 Co"}, "top": {"eV_against_the_top_on_the_structures_mesh": 0.0, "parting_C1–H2_Å": 1.62, "bonded": "C to 3 Co; H to 1 Co; N to 1 Co"}, "after": {"eV_against_the_top_on_the_structures_mesh": -0.58, "parting_C1–H2_Å": 3.02, "bonded": "C to 3 Co; H to 3 Co; N to 1 Co"}}, "at_the_top": {"bonds_to_the_slab_Å": {"C1–Co(s)": [1.87, 1.89, 1.89], "H2–Co(s)": [1.52], "N12–Co(s)": [2.12]}, "own_bonds_Å": {"C1–C3": 1.53, "C3–C4": 1.53, "C3–C8": 1.53, "C3–N12": 1.52}, "bader_charge_e": -0.45, "bader_charges_e": {"C1": -0.49, "C3": 0.31, "C4": 0.01, "C8": 0.01, "N12": -0.97}, "work_function_eV": {"clean": 5.21, "with_it": 3.88}, "d_band_centre_of_the_bonded_atoms_when_clean_eV": -1.39, "moment_of_the_cell_μB": {"clean": 106.89, "with_it": 104.51}, "largest_move_of_a_slab_atom_Å": 0.18, "wavenumbers_cm-1": "697i 67 93 135 222 236 247 264 323 352 373 388 466 536 542 606 764 884 911 969 979 987 1033 1135 1182 1249 1339 1361 1418 1429 1436 1448 1563 1870 2924 2927 2993 2995 3012 3016 3341 3417", "structure_Å": "C1 0.00 0.00 1.20; H2 -1.34 -0.77 1.66; C3 0.61 0.35 2.56; C4 0.93 -0.91 3.37; H5 1.36 -0.64 4.34; H6 0.02 -1.50 3.53; H7 1.64 -1.55 2.82; C8 -0.31 1.28 3.36; H9 -0.49 2.22 2.81; H10 -1.28 0.80 3.52; H11 0.14 1.51 4.34; N12 1.91 1.09 2.24; H13 2.70 0.58 2.64; H14 1.89 2.02 2.66; Co(s) -1.33 -0.77 0.14; Co(s) 1.16 -0.83 -0.04; Co(s) -0.14 1.42 -0.04; Co(s) 2.34 1.35 0.18"}}, "run_times": ["a search for a fragment's poses with the learned potential PET-MAD (78 atoms): 561 s on 16 vCPUs (AMD EPYC).", "a search for a step's saddles with the learned potential PET-MAD (78 atoms): 561 s on 16 vCPUs (AMD EPYC).", "rev-vdW-DF2 search for a saddle and its ends in our DFT code, with the learned potential PET-MAD choosing the steps (78 atoms): 1,177 s on 16 vCPUs (AMD EPYC).", "rev-vdW-DF2 relaxation of a slab in our DFT code (64 atoms): 82 s on 16 vCPUs (Intel Xeon).", "rev-vdW-DF2 single point on a slab in our DFT code, with a search for lower electronic states, 3 runs (64 to 78 atoms): 138 to 294 s each on 16 vCPUs (AMD EPYC, Intel Xeon).", "r²SCAN+rVV10 single point on a slab in our DFT code, with a search for lower electronic states, 2 runs (64 to 78 atoms): 241 to 505 s each on 16 vCPUs (AMD EPYC, Intel Xeon).", "optB88-vdW single point on a slab in our DFT code, with a search for lower electronic states, 2 runs (64 to 78 atoms): 277 to 351 s each on 16 vCPUs (Intel Xeon).", "RPBE single point on a slab in our DFT code, with a search for lower electronic states, 2 runs (64 to 78 atoms): 124 to 191 s each on 16 vCPUs (AMD EPYC).", "searches for saddles and their ends with a learned potential, and not DFT (78 atoms): 10 s on one shared H100.", "rev-vdW-DF2 force constants of an adsorbate by finite differences in our DFT code, 3 runs (78 atoms): 430 to 621 s each on 16 vCPUs (AMD EPYC)."]}